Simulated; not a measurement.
{"formula": "SrCeNi2Ge4", "space_group": "Amm2", "property": "magnetic ground state among collinear orders", "method": {"name": "r²SCAN", "program": "dft", "known_error": "On compounds of Ce, Yb and the actinides in our tests, it told rightly whether a magnet has a net moment or is an antiferromagnet in 29 of 41, and gave moments to 30 of 43 that have no magnetic order. Its competing phases and elements may have used any of our builds. Put on one zero, their energies agreed within 0.13 meV per atom in nine of ten, but about one magnetic run in fifty ended in another state."}, "notes": ["The moments are spins alone, and a site's is that within a sphere whose radius is about 0.4 of its atom's shortest bond.", "r²SCAN leaves the 4f electron of trivalent Ce at the Fermi level, which can make an insulator a metal. A partly filled 4f shell has several states in r²SCAN, and a calculation can end in one that is up to 0.1 eV per atom above the lowest.", "r²SCAN can give a metal moments that are too large, or that the real one lacks, and can choose the wrong order.", "The moment on Ce is the spin alone, without the orbital moment, which opposes the spin and is usually larger."], "caution": "Some of these results are doubtful; see the notes after them.", "structure": {"cell": {"a": 4.192, "b": 4.31, "c": 16.966}, "sites": [["Sr", "2a", 0, 0, 0], ["Ce", "2b", 0.5, 0, 0.2181], ["Ni", "2a", 0, 0, 0.787], ["Ni", "2b", 0.5, 0, 0.4229], ["Ge", "2a", 0, 0, 0.3559], ["Ge", "2a", 0, 0, 0.6509], ["Ge", "2b", 0.5, 0, 0.565], ["Ge", "2b", 0.5, 0, 0.8555]], "relaxed_in": "r²SCAN", "starting_structure": "a calculated one from the Open Quantum Materials Database"}, "values": {"magnetic_order": "antiferromagnetic", "kind_of_order_is_decided_in_this_method": true, "net_moment_μB_per_formula_unit": 0.0, "site_moments_μB": {"Ce": [0.9, -0.9]}, "list_of_orders": [{"order": "the ground state's order (spins opposed in all of the Ce–Ce pairs at 4.19 Å, all at 4.31 Å and half at 8.75 Å)", "energy_meV_per_magnetic_atom": -15.5}, {"order": "spins opposed in all of the Ce–Ce pairs at 4.19 Å, none at 4.31 Å and all at 8.75 Å", "energy_meV_per_magnetic_atom": -11.0}, {"order": "spins opposed in all of the Ce–Ce pairs at 4.19 Å, none at 4.31 Å and none at 8.75 Å", "energy_meV_per_magnetic_atom": -9.0}, {"order": "spins opposed in none of the Ce–Ce pairs at 4.19 Å, all at 4.31 Å and half at 8.75 Å", "energy_meV_per_magnetic_atom": -1.1}, {"order": "parallel spins", "energy_meV_per_magnetic_atom": 0}]}, "ground_state": {"method": "r²SCAN", "program": "dft", "energy_above_hull_meV_per_atom": 1}, "notes_on_the_results": {"notes": ["By their coarse meshes of k-points, the list's energies can be several meV off.", "Spins are opposed in all of the Ce–Ce pairs at 4.19 Å and in all at 4.31 Å. The spins form alternating (111) layers, 3.0 Å apart.", "This is the lowest state found from seven collinear starts. The list's distances and energies, per Ce, are from rougher runs with fewer k-points, on the structure relaxed from parallel spins. With the full k-points, and relaxed only where that promised a gain, this state lies 15.1 meV per Ce below parallel spins. Relaxing this order promised next to no gain, so its structure is the one to which the parallel start relaxed. The list leaves out further states, from +0.6 up."]}}